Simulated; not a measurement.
{"formula": "NiRhPd6", "space_group": "P4/mmm", "property": "magnetic ground state among collinear orders", "method": {"name": "r²SCAN", "program": "dft", "known_error": "On metals of V to Ni other than oxides and halides in our tests, it told rightly whether a magnet has a net moment or is an antiferromagnet in 82 of 96, made strong magnets' net moments 14% too large on average, and gave moments to 13 of 22 that have no magnetic order. Its competing phases and elements may have used any of our builds. Put on one zero, their energies agreed within 0.13 meV per atom in nine of ten, but about one magnetic run in fifty ended in another state."}, "notes": ["The moments are spins alone, and a site's is that within a sphere whose radius is about 0.4 of its atom's shortest bond.", "A label such as Pd1 counts that element's sites, in the structure's order.", "Moments that are too large can reverse the polarisation's sign, as they do in iron.", "In our tests r²SCAN made most magnetic metals' net moments too large, a few by over half. A weak moment can be several times too large, and even a large one may not be real."], "caution": "Some of these results are doubtful; see the notes after them.", "values": {"magnetic_order": "ferromagnetic", "kind_of_order_is_decided_in_this_method": true, "net_moment_μB_per_formula_unit": 4.51, "magnetisation_T": 0.46, "site_moments_μB": {"Ni": 1.11, "Rh": 1.19, "Pd1": 0.4, "Pd2": 0.4, "Pd3": 0.41}, "spin_polarisation_at_fermi_level_percent": -73, "list_of_orders": [{"order": "parallel spins", "energy_meV_per_magnetic_atom": 0}, {"order": "spins opposed in half of the Ni–Rh pairs at 3.86 Å and none of the Ni–Ni pairs at 3.86 Å (0.4 μB on only 3/5 of the Pd)", "energy_meV_per_magnetic_atom": 75}, {"order": "spins opposed in half of the Ni–Rh pairs at 3.86 Å and half of the Ni–Ni pairs at 3.86 Å (0.9 μB on Rh and no moment on Pd)", "energy_meV_per_magnetic_atom": 84}, {"order": "Ni opposed to Rh (spins opposed in all of the Ni–Rh pairs at 3.86 Å and none of the Ni–Ni pairs at 3.86 Å) (0.8 μB on Rh and no moment on Pd)", "energy_meV_per_magnetic_atom": 95}, {"order": "Ni opposed to Rh (spins opposed in all of the Ni–Rh pairs at 3.86 Å and none of the Ni–Ni pairs at 3.86 Å) (0.8 μB on Rh and 0.1 μB on Pd)", "energy_meV_per_magnetic_atom": 95}]}, "structure": {"cell": {"a": 3.858, "c": 7.738}, "sites": [["Ni", "1a", 0, 0, 0], ["Rh", "1b", 0, 0, 0.5], ["Pd", "1c", 0.5, 0.5, 0], ["Pd", "1d", 0.5, 0.5, 0.5], ["Pd", "4i", 0, 0.5, 0.2458]], "relaxed_in": "r²SCAN", "starting_structure": "a calculated one from the Alexandria database"}, "ground_state": {"method": "r²SCAN", "program": "dft", "energy_above_hull_meV_per_atom": 56}, "notes_on_the_results": {"notes": ["By their coarse meshes of k-points, the list's energies can be several meV off.", "The polarisation is averaged over about 0.1 eV, and is negative since it favours the minority spin.", "This is the lowest state found from 14 collinear starts. The list's distances and energies, per Ni or Rh atom, are from rougher runs with fewer k-points, on the structure relaxed from parallel spins. With the two compared states relaxed and with the full k-points, the best other state lies 79 meV per Ni or Rh atom higher. The list leaves out further states, from +86 up.", "The ground state leaves out spin–orbit coupling, which is strong on Rh, and can change or remove the moments, and with them the order and any gap."]}}